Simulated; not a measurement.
{"formula": "AlAs", "space_group": "F-43m", "property": "relaxed structure and ground state", "method": {"name": "vdW-DF3-opt2", "program": "VASP 6.6.1", "in_general": "The crystal is relaxed with density functional theory in VASP, a plane-wave PAW code, using vdW-DF3-opt2, a nonlocal van der Waals functional, with spin. DFT starts from a learned potential's guess (PET-MAD or PET-OMat) where that lies near the starting structure, and from the starting structure too where the guess goes far. A few collinear magnetic orders are tried wherever a moment survives, and the relaxation keeps the starting symmetry unless such an order lowers it. All this is at 0 K, for perfectly ordered crystals, without zero-point energy, spin–orbit coupling or a Hubbard U. VASP gives the energies, forces and stresses, and our own optimiser moves the atoms and the cell, with the stress corrected for the finite cutoff."}, "values": {"volume_Å3_per_atom": 23.1, "density_g_per_cm3": 3.66, "formation_energy_eV_per_atom": -0.522, "band_gap_eV": 1.48, "least_direct_gap_eV": 1.87, "magnetic_order": "none"}, "structure": {"cell": {"a": 5.696}, "sites": [["Al", "4a", 0, 0, 0], ["As", "4c", 0.25, 0.25, 0.25]], "relaxed_in": "vdW-DF3-opt2", "starting_structure": "a measured one from the Crystallography Open Database", "before_relaxation": {"space_group": "F-43m", "cell": {"a": 5.661}, "sites": [["Al", "4a", 0, 0, 0], ["As", "4c", 0.25, 0.25, 0.25]]}}, "measured": ["Measured at an unlisted temperature: a = 5.661 Å (Leszczynski et al., Crystal Research and Technology 27, 97, 1992; COD 1540257). The relaxed volume is 1.9% larger."], "notes_on_the_results": {"notes": ["Relaxed AlAs: space group F-43m, 2 atoms in the primitive cell, 23.10 Å³ per atom, 3.66 g/cm³", "Neighbours: Al has 4 As at 2.47 Å [AlAs₄ tetrahedron]. As has 4 Al at 2.47 Å.", "Formation energy: −0.522 eV per atom, from fcc Al (space group Fm-3m) and grey As (space group R-3m).", "Magnetism: no moments survive from a start with parallel spins.", "Band gap (vdW-DF3-opt2): 1.48 eV, indirect, from Γ to X. The least direct gap is 1.87 eV, at Γ."]}, "run_times": {"this_calculation": ["VASP, vdW-DF3-opt2 single point, 2 runs (2 atoms): 9 s (5×5×5 k-mesh, spin-polarised, light settings) and 9 s (432 k-points) on 16 vCPUs (AMD EPYC).", "The learned potential PET-OMat, finite-difference Hessian to precondition DFT's relaxation (2 atoms): 9 s on 4 vCPUs (AMD EPYC).", "VASP, vdW-DF3-opt2 relaxation (2 atoms, 5×5×5 k-mesh, 3 steps): 14 s on 16 vCPUs (AMD EPYC).", "VASP, vdW-DF3-opt2 single point with band energies (2 atoms, 6×6×6 k-mesh, bands at 85 k-points): 18 s on 16 vCPUs (AMD EPYC).", "Together these used 14 vCPU-minutes."]}}